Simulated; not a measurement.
{"material": "amorphous Ge₄₃Si₂₄Se₃₃", "nominal_atomic_percent": {"Ge": 43.0, "Se": 33.0, "Si": 24.0}, "how_its_cells_were_made": "A learned potential (a NEP) cooled 6 melts of about 100 atoms (starting temperature 1200 K) at 0.7 K/ps, under 0.3 GPa, and another, PET-MAD, annealed them. VASP, in r²SCAN+rVV10 without spin, then relaxed each glass's atoms and volume at 0 K. The melts were cooled under a load, which was chosen to bring six trial glasses near their measured densities. So fast a quench leaves more disorder than a real glass has, and the composition may really crystallise or unmix.", "cell": "Number 4 of 6. One cell's values scatter about the glass's.", "atoms_in_the_cell": {"Ge": 43, "Se": 33, "Si": 24}, "structure": {"method": "A learned potential's quench, last relaxed in r²SCAN+rVV10 by our DFT code.", "cubic_cell_side_angstrom": 13.502, "positions_angstrom": {"Ge": [[9.05, 3.41, 9.86], [11.04, 2.53, 3.35], [13.2, 12.8, 4.68], [9.92, 11.36, 7.19], [11.89, 6.44, 1.23], [3.61, 1.21, 12.52], [5.01, 8.27, 11.75], [5.83, 3.28, 4.0], [12.87, 3.74, 10.09], [11.58, 9.85, 8.43], [7.29, 8.35, 7.71], [10.99, 10.45, 1.79], [7.87, 5.43, 10.72], [4.57, 5.56, 0.95], [10.03, 11.06, 11.41], [7.0, 7.19, 3.85], [11.08, 5.41, 12.67], [6.0, 6.67, 6.26], [1.21, 3.81, 1.89], [3.78, 5.22, 12.08], [10.46, 12.55, 4.98], [9.15, 1.26, 5.64], [1.26, 8.87, 2.02], [2.39, 2.39, 5.46], [8.7, 5.62, 12.99], [3.96, 10.62, 7.18], [6.13, 7.48, 1.44], [8.46, 9.1, 11.5], [8.58, 12.87, 10.55], [12.52, 4.52, 2.67], [10.15, 1.26, 10.69], [8.08, 3.42, 4.88], [5.95, 3.67, 1.62], [0.64, 3.86, 6.57], [11.53, 1.05, 12.94], [0.88, 3.98, 13.05], [1.17, 1.4, 2.07], [13.28, 10.74, 2.99], [10.16, 8.14, 1.9], [7.3, 0.87, 7.24], [8.3, 7.88, 0.22], [6.25, 10.52, 8.51], [12.43, 10.97, 10.53]], "Se": [[9.43, 2.26, 1.37], [5.09, 3.59, 8.97], [4.79, 7.4, 9.37], [0.17, 13.24, 12.27], [11.35, 0.34, 8.66], [4.41, 8.71, 5.47], [12.33, 9.23, 4.69], [3.53, 1.07, 7.13], [8.03, 4.73, 6.89], [12.35, 8.92, 12.31], [2.85, 11.99, 1.51], [12.36, 0.74, 2.18], [0.88, 11.77, 6.69], [1.52, 2.79, 9.56], [6.36, 10.27, 11.1], [3.19, 5.39, 6.55], [12.76, 1.92, 5.83], [13.33, 5.73, 4.62], [0.44, 6.24, 10.26], [9.3, 8.94, 6.24], [6.97, 2.36, 11.98], [5.26, 9.71, 1.57], [2.83, 9.48, 12.02], [9.94, 11.85, 0.17], [6.55, 13.19, 0.61], [5.53, 0.95, 3.78], [2.07, 0.44, 4.06], [11.39, 6.0, 7.48], [1.21, 8.13, 7.44], [8.86, 5.32, 3.36], [4.6, 13.27, 10.87], [9.07, 11.09, 3.32], [5.55, 11.63, 5.54]], "Si": [[13.28, 9.81, 6.69], [6.68, 0.05, 11.83], [2.9, 5.29, 2.71], [1.88, 0.09, 0.18], [10.99, 3.97, 8.5], [10.78, 7.6, 9.05], [7.25, 3.02, 8.32], [11.88, 7.01, 11.04], [2.53, 7.46, 5.71], [1.56, 7.01, 3.62], [7.94, 12.28, 8.34], [8.25, 4.16, 1.33], [12.25, 3.35, 12.33], [5.37, 0.34, 5.96], [8.88, 8.8, 3.94], [5.48, 5.42, 10.32], [1.51, 6.18, 12.36], [5.61, 1.76, 0.24], [10.9, 2.03, 7.14], [2.57, 3.14, 11.63], [0.25, 7.64, 0.27], [3.12, 9.83, 0.76], [8.54, 7.51, 9.64], [3.73, 4.19, 4.62]]}}, "density": {"method": "The volume that VASP's r²SCAN+rVV10 gave after the learned potential's quench.", "known_error": "It was about 4% under the measured density in 32 chalcogenide glasses and films.", "g_per_cm3": 4.32}, "thermal_conductivity": {"method": "Calculated by the harmonic theory of Allen and Feldman, in r²SCAN+rVV10 without spin, by our plane-wave PAW DFT code. That relaxed the cell's atoms again at its volume, to 0.003 eV/Å, and found its force constants by perturbation theory, at 300 eV and Γ. They were interpolated to 4×4×4 wavevectors, with the long-ranged forces of the Born charges. A mode's diffusivity sums its couplings to the others by the heat flux, and we gave that sum's delta function a Gaussian's standard deviation of 0.54 meV, which is four spacings of the lower half of the modes. The modes have Bose–Einstein statistics, and the structure is frozen at every temperature. Anharmonicity, the long free paths of sound waves, any electrons' heat and a film's interfaces are left out.", "known_error": "It usually reads low, and it failed its check on changes. For about 35 chalcogenide glasses and films at room temperature, it gave a median of about 0.75 of the measured value, and 0.6 to 1.15 for eight in ten. Most bulk selenides read about 0.7, as did Ge₂Sb₂Te₅, the best-measured film, while one laboratory's films and two Te-rich glasses mostly read high. It followed the changes among bulk Ge–Ga–Se glasses, but among like tellurides it did worse than assuming none. Other temperatures are unchecked, and many such glasses soften or crystallise below 600 K.", "at_300_k_w_per_m_k": 0.264, "along_x_y_and_z_at_300_k_w_per_m_k": [0.285, 0.266, 0.241], "by_temperature_w_per_m_k": {"100 K": 0.223, "150 K": 0.246, "200 K": 0.256, "250 K": 0.261, "300 K": 0.264, "400 K": 0.267, "500 K": 0.268, "600 K": 0.269}}, "dielectric_response": {"method": "Perturbation theory in r²SCAN+rVV10 by our DFT code, on one shifted k-point, with the ions' part from the harmonic modes at Γ. One soft mode can dominate that part in a cell.", "known_error": "These weren't checked against measurements, and defect levels in a quenched cell's gap can inflate them. In 99 chalcogenide cells the electronic constant was a median 6% above that of a method in VASP, and the static one 9%. In this cell, the program warned that the k-points may be too few for this response.", "electronic_dielectric_constant": 15.4, "static_dielectric_constant": 25.5, "mean_born_charges_e": {"Ge": 0.85, "Se": -1.98, "Si": 1.19}}, "run_times": ["r²SCAN+rVV10 relaxation, perturbation theory with a field and Allen–Feldman sums in our DFT code (100 atoms): 736 s on 16 vCPUs (AMD EPYC)."]}